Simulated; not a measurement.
{"formula": "Li6CuB4O10", "space_group": "P1", "property": "magnetic ground state among collinear orders", "method": {"name": "r²SCAN+U (U = 3 eV on Cu)", "program": "dft", "known_error": "It can choose the wrong order, or give one to a crystal that really has none, and on three antiferromagnets of divalent Cu in our tests, r²SCAN with a U made the strongest coupling 1.3 to 1.9 times the measured one. Its competing phases and elements may have used any of our builds. Put on one zero, their energies agreed within 0.13 meV per atom in nine of ten, but about one magnetic run in fifty ended in another state."}, "notes": ["The moments are spins alone, and a site's is that within a sphere whose radius is about 0.4 of its atom's shortest bond.", "A label such as O2 counts that element's sites, in the structure's order.", "A real form can lie above another if it is made at high pressure or temperature. DFT can also misrank two forms, as r²SCAN puts rutile above anatase, and hcp Co above bcc.", "In our tests on ten oxides and oxychlorides of divalent Cu, the gap in r²SCAN with a U missed measured ones by 0.4 eV on average, and was from 1.0 too narrow to 0.4 too wide."], "caution": "Some of these results are doubtful; see the notes after them.", "values": {"magnetic_order": "ferromagnetic", "kind_of_order_is_decided_in_this_method": false, "net_moment_μB_per_formula_unit": 1.0, "magnetisation_T": 0.06, "site_moments_μB": {"Cu": 0.7, "O2": 0.04, "O4": 0.05, "O7": 0.05, "O9": 0.06}, "list_of_orders": [{"order": "spins opposed in none of the Cu–Cu pairs at 4.69 Å, all at 6.26 Å and none at 7.20 Å", "energy_meV_per_magnetic_atom": -0.1}, {"order": "spins opposed in none of the Cu–Cu pairs at 4.69 Å, all at 6.26 Å and all at 7.20 Å", "energy_meV_per_magnetic_atom": -0.1}, {"order": "spins opposed in all of the Cu–Cu pairs at 4.69 Å, all at 6.26 Å and all at 7.20 Å", "energy_meV_per_magnetic_atom": 0.0}, {"order": "spins opposed in all of the Cu–Cu pairs at 4.69 Å, all at 6.26 Å and none at 7.20 Å", "energy_meV_per_magnetic_atom": 0.0}, {"order": "parallel spins", "energy_meV_per_magnetic_atom": 0}]}, "structure": {"cell": {"a": 4.686, "b": 6.258, "c": 7.197, "alpha": 81.04, "beta": 71.47, "gamma": 76.8}, "sites": [["Li", "1a", 0, 0, 0], ["Li", "1a", 0.0276, 0.5992, 0.1902], ["Li", "1a", 0.0774, 0.4656, 0.9032], ["Li", "1a", 0.5834, 0.2602, 0.8424], ["Li", "1a", 0.6536, 0.7747, 0.7814], ["Li", "1a", 0.8763, 0.4618, 0.5643], ["Cu", "1a", 0.8849, 0.9559, 0.4022], ["B", "1a", 0.2654, 0.1665, 0.6192], ["B", "1a", 0.3531, 0.6468, 0.5502], ["B", "1a", 0.4142, 0.2374, 0.2392], ["B", "1a", 0.5211, 0.7457, 0.1774], ["O", "1a", 0.0217, 0.2272, 0.777], ["O", "1a", 0.0479, 0.717, 0.5711], ["O", "1a", 0.2084, 0.244, 0.4356], ["O", "1a", 0.2319, 0.8382, 0.172], ["O", "1a", 0.3021, 0.3455, 0.0933], ["O", "1a", 0.4602, 0.552, 0.7029], ["O", "1a", 0.5414, 0.0523, 0.6359], ["O", "1a", 0.5767, 0.6596, 0.3627], ["O", "1a", 0.7053, 0.1284, 0.213], ["O", "1a", 0.7724, 0.7207, 0.0185]], "relaxed_in": "r²SCAN+U (U = 3 eV on Cu)", "starting_structure": "a measured one from the Crystallography Open Database"}, "ground_state": {"method": "r²SCAN+U", "program": "dft", "energy_above_hull_meV_per_atom": 38}, "notes_on_the_results": {"notes": ["By their coarse meshes of k-points, the list's energies can be several meV off.", "The lowest orders that were compared lie within 1 meV per magnetic atom of each other, so in this method the crystal would order only below about 10 K, if at all, unless other pairs of spins couple more strongly.", "The crystal's relaxation moved far from the starting structure.", "Another structure of this formula, one from the Materials Project in space group P-1, lies 32 meV per atom below the crystal.", "The magnetic order is undecided, since the lowest states are too close to rank with confidence. One of them has opposed spins and no net moment, and the values are for another.", "No state is clearly lower than this one, of those found from nine collinear starts. The list's distances and energies, per Cu, are from rougher runs with fewer k-points, on the structure relaxed from parallel spins. With the full k-points, and relaxed only where that promised a gain, the best other state lies 0.1 meV per Cu lower. That is so slight that parallel spins are shown by convention. In the rougher runs, an opposed order at 0.0 meV per Cu has a gap in r²SCAN+U that is 0.07 eV wider than parallel spins'. The list leaves out further states, from 0.0 up.", "The electrons with a U may settle in several states, and this is the lowest that a search found in this cell."]}}